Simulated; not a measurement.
{"formula": "RbI", "space_group": "Fm-3m", "property": "the elastic constants, and the bulk, shear and Young's moduli", "method": {"name": "small strains, starting from the crystal as relaxed in r²SCAN+D3", "program": "our DFT code", "run_in": "r²SCAN+D3", "as_run": ["Our DFT code strained the relaxed crystal, in r²SCAN+D3."], "in_general": "The cell is strained slightly along each independent direction, its atoms are relaxed, and the elastic constants are read from the stresses, in the ground state's own method and magnetic order. The moduli are Hill's means for a dense polycrystal at 0 K. They say how a perfect crystal gives at first, and nothing of when it yields or breaks. Our DFT code, VASP or ABINIT gives the forces and stresses, and our own scripts fit the constants to them. Outside our DFT code they also relax the atoms, and they correct VASP's stress for its cutoff."}, "notes": ["Our DFT code strained the relaxed crystal, in r²SCAN+D3."], "caution": "Some of these results are doubtful; see the notes after them.", "values": {"bulk_modulus_in_GPa": 12, "shear_modulus_in_GPa": 6, "Young's_modulus_in_GPa": 15}, "structure": {"cell": {"a": 7.327}, "sites": [["Rb", "4a", 0, 0, 0], ["I", "4b", 0.5, 0.5, 0.5]], "relaxed_in": "r²SCAN+D3", "starting_structure": "a measured one from the Crystallography Open Database"}, "notes_on_the_results": {"notes": ["Elastic constants in GPa (atoms relaxed under strains of about 1%): C₁₁ = 31.5, C₁₂ = 2.4, C₄₄ = 2.8.", "A polycrystal, by Hill's mean: bulk modulus 12.1 GPa, shear modulus 5.8 GPa, Young's modulus 15.1 GPa, Poisson's ratio 0.29. The crystal is so anisotropic that the mean is only a rough guide, since Reuss's and Voigt's bounds put the shear modulus between 4.2 and 7.5 GPa."]}, "run_times": {"this_calculation": ["Our DFT code, r²SCAN+D3 relaxation in a fixed cell for the elastic constants, 2 runs (2 atoms, 6×6×6 k-mesh, 1 step): 10 s each on 4 vCPUs (Intel Xeon)."]}}